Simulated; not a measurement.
{"fragment": "Si", "formula": "Si", "face": "NiAl(110)", "about": "Part of a survey of atoms and small clusters of C, B, Si and P, some with N or O, which a precursor or co-reactant might leave in the thermal atomic layer deposition of NiAl on itself. The slab was cut from the crystal at rev-vdW-DF2's lattice (a = 2.881 Å), and is 6.2 Å thick, with its lowest 50% of atoms held and Al and Ni outermost. In rev-vdW-DF2 it had the lowest surface energy of 8 endings of 5 low-index faces that aren't polar, each in its smallest cell, at chemical potentials midway between those of the film's equilibria with its two neighbouring solids. In rev-vdW-DF2's tests of this slab with Cl, CO and an adatom, a finer k-mesh than the energies' moved an energy of adsorption by up to 0.02 eV (1.2%), a wider cell (where the site was the same) by 0.01 eV (1.1%), and more held layers by 0.04 eV (2.9%), where the percentages are of those energies' mean size.", "method": "Plane-wave PAW DFT. rev-vdW-DF2 made the structures and vibrations, from starts that learned potentials proposed, and r²SCAN+rVV10, optB88-vdW and RPBE are single points on those structures. optB88-vdW is close kin to rev-vdW-DF2, so their agreement shows little, and RPBE has no dispersion, so it binds large fragments too weakly. A star marks what is adsorbed. Each fragment is alone in its cell on a clean face, where a film that grows is crowded and rough. Energies are electronic, with no zero-point energy unless they say so. The slab is Al32Ni32, with its lowest 32 atoms held, in a cell of 0.94 nm² by 20 Å, with a dipole correction. Its k-mesh is 2×2 shifted for structures and 3×3 for energies, which are extrapolated from a Gaussian smearing of 0.2 eV. Each energy had a search for lower electronic states. rev-vdW-DF2's also tested for a magnet, and the other methods have spin only where it found one. Free molecules and solids were relaxed in rev-vdW-DF2 too, in cells and meshes of their own, and each method has one cutoff for them and the slab. Atoms count as bonded within 1.22 times the sum of their covalent radii plus 0.1 Å, and hollows of different stacking aren't told apart. Wavenumbers are with the slab held still, so by the reduced mass the stretch of a bond to one of its atoms is too low, by up to about half where that atom is much the lighter.", "search": "The learned potential PET-MAD relaxed 32 starts, which were made by docking it at random sites. Another learned potential relaxed 48 more starts. DFT relaxed 2 of the proposed structures.", "known_errors": ["Against 9 binding energies of H, O and small molecules on Ru, Rh and Ir, derived from measurements, the mean absolute error was 0.33 eV (29% of the mean size) in rev-vdW-DF2, 0.49 (43%) in r²SCAN+rVV10, 0.33 (29%) in optB88-vdW and 0.29 (25%) in RPBE. In rev-vdW-DF2, all of them were too strong. RPBE's error is mostly that of NH₃ and two alkanes, which it binds too weakly or not at all. In rev-vdW-DF2, 7 differences between them of over 0.2 eV (0.61 on average) were 25% off, and 100% had the right sign. So rev-vdW-DF2 missed our pass mark (0.2 eV and 25%, with differences under 50% off and 85% right in sign). Trends between faces are barely tested. No measured case had a halogen, a precursor or a large ligand, or was on Mo or a compound.", "No measured case had B, Si, P, a bare cluster or a C–C scission, and the error in an energy of formation grows with each atom.", "A random 75 early fragments were searched again, about three times as hard and from another seed. In rev-vdW-DF2 that found a state over 0.1 eV lower (3% of a mean formation energy) in 6 of them, by at most 0.8 eV. The larger ones among them had had about 50 to 65 starts on PET-MAD, where later ones have 112."], "formation_energy_eV": {"reaction": "SiH4(g) → Si* + 2 H2(g)", "rev-vdW-DF2": 0.02, "r²SCAN+rVV10": 0.06, "optB88-vdW": 0.13, "RPBE": 0.29, "range": "0.27 eV, 216% of their mean size (0.11 eV without RPBE)", "signs": "too near zero to tell"}, "in_rev-vdW-DF2": {"bonded": "Si to 2 Al and 2 Ni", "bonds_to_the_slab_Å": {"Si1–Ni(s)": [2.27, 2.27], "Si1–Al(s)": [2.59, 2.59]}, "bader_charge_e": -0.34, "work_function_eV": {"clean": 4.89, "with_it": 4.92}, "d_band_centre_of_the_bonded_atoms_when_clean_eV": -1.53, "largest_move_of_a_slab_atom_Å": 0.21, "wavenumbers_cm-1": "192 220 260", "poses_and_their_eV_above_it_on_the_structures_mesh": [["Si to 2 Al and 2 Ni", 0.0], ["Si to 2 Al and 1 Ni", 0.48]], "structure_Å": "Si1 0.00 0.00 1.54; Al(s) 1.70 -1.20 0.00; Al(s) -1.70 1.20 0.00; Ni(s) -0.93 -1.32 -0.06; Ni(s) 0.93 1.32 -0.06"}, "run_times": ["a search for a fragment's poses with the learned potential PET-MAD (65 atoms): 38 s on 16 vCPUs (AMD EPYC).", "relaxations with a learned potential, and not DFT (65 atoms): 4 s on one shared H100.", "rev-vdW-DF2 relaxation of a slab, 3 runs (64 to 65 atoms): 23 to 67 s each on 16 vCPUs (AMD EPYC, Intel Xeon).", "rev-vdW-DF2 single point on a slab, with a search for lower electronic states, 3 runs (64 to 65 atoms): 11 to 552 s each on 16 vCPUs (AMD EPYC, Intel Xeon).", "r²SCAN+rVV10 single point on a slab, with a search for lower electronic states, 2 runs (64 to 65 atoms): 55 to 82 s each on 16 vCPUs (AMD EPYC).", "optB88-vdW single point on a slab, with a search for lower electronic states, 2 runs (64 to 65 atoms): 19 to 28 s each on 16 vCPUs (AMD EPYC).", "RPBE single point on a slab, with a search for lower electronic states, 2 runs (64 to 65 atoms): 16 to 18 s each on 16 vCPUs (AMD EPYC).", "rev-vdW-DF2 force constants of an adsorbate by finite differences in the DFT code (65 atoms): 53 s on 16 vCPUs (Intel Xeon)."]}